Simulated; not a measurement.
{"formula": "CuOF2", "space_group": "C2/m", "property": "a calculation that gave no result", "of": {"calculation": "magnetocrystalline anisotropy", "settings": {"functional": "r2SCAN", "self-consistent": false}}, "method": {"name": "magnetocrystalline anisotropy, for the crystal as relaxed in r²SCAN+rVV10", "program": "dft"}, "notes": ["The remaining notes are on the crystal's structure and ground state.", "Without a U, the gap in r²SCAN+rVV10 of a compound with moments on an open d shell can be several times too narrow.", "r²SCAN+rVV10 can choose the wrong magnetic order, or give one to a crystal that really has none."], "caution": "The crystal's structure or ground state is in some doubt; see the notes after the results.", "structure": {"cell": {"a": 6.237, "b": 2.897, "c": 11.504, "beta": 106.7}, "sites": [["Cu", "4i", 0.1973, 0, 0.3273], ["O", "4i", 0.0384, 0, 0.9576], ["F", "4i", 0.2127, 0, 0.7562], ["F", "4i", 0.3982, 0, 0.591]], "relaxed_in": "r²SCAN+rVV10", "starting_structure": "a calculated one from the Alexandria database"}, "ground_state": {"method": "r²SCAN+rVV10", "program": "dft", "energy_above_hull_meV_per_atom": 63, "magnetic_order": "antiferromagnetic"}, "notes_on_the_results": {"notes": ["The anisotropy is not settled, since second variation couldn't be solved, and self-consistent runs alone aren't made for an order of so low a symmetry. The finest k-mesh has 56 points, with a smearing of 0.05 eV.", "The remaining notes are on the crystal's structure and ground state.", "The crystal's relaxation moved far from the starting structure.", "In its magnetic order, a distortion strains the crystal by up to 0.3% and shifts atoms by up to 0.02 Å, which is averaged out in the structure that is given."]}, "run_times": {"this_calculation": ["r²SCAN single point with force-theorem magnetic anisotropy, stopped by an error (16 atoms, 56 k-points, spin-polarised): 32 s on 16 vCPUs (AMD EPYC).", "r²SCAN single point (16 atoms, 56 k-points, spin-polarised): 17 s on 16 vCPUs (AMD EPYC).", "pymatgen, Ewald sums of magnetic dipoles: 1 s on 4 vCPUs (AMD EPYC).", "Together these used 13 vCPU-minutes."]}}